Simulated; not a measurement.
{"formula": "TlZnSnBr5", "space_group": "C2/c", "property": "orbital make-up of the electronic states", "method": {"name": "r²SCAN+rVV10, with Löwdin's projections of the states", "program": "our DFT code", "known_error": "In our tests on 61 crystals, our DFT code and VASP agreed within 0.05 eV on a centre and 1 point on a share nine times in ten, but another choice of orbitals often changes a share by 10 to 60% of itself, and typically moves a centre by 0.1 eV, or by 0.3 for an early metal's d and 0.7 for a metal's p."}, "notes": ["Our DFT code projects the states on free atoms' orbitals, made orthogonal by Löwdin's method, and our own script averages over energy, so counts and shares are approximate.", "A shell's centre is the mean energy of the middle 80% of its filled states, over all its element's atoms, and its marks are the means around their 10% and 90% points. Its count includes its share of the bonds, so a formally empty shell has one too.", "In our tests against measurement (in arXiv:1505.05245 and arXiv:2007.11150), r²SCAN put the d states of Zn and Cd 1.6 to 3.2 eV too high.", "Energies are from the valence-band top, and states are counted down to −17 eV. A shell may have gaps between its marks, so its centre is a mean and needn't be a level. Weight in a distant band can pull a mark far out, and the centre too.", "The shares of the highest filled and the lowest empty state are means over any states that are degenerate with them. Those within 0.3 eV can differ, since a flatter band nearby can outweigh that state.", "The rest of the states lies in shells that aren't named, such as most elements' outer s, or in no orbital, as between the atoms. Most metals' empty p shells aren't projected on, so their neighbours' counts and shares take in part of that weight.", "These states are calculated without spin–orbit coupling, which would split Br 4p, Sn 5p and Tl 6p.", "The remaining notes are on the crystal's structure and ground state.", "Without spin–orbit coupling, the gap in r²SCAN+rVV10 of a halide of Tl or Pb is typically about 10% too narrow."], "structure": {"cell": {"a": 9.336, "b": 12.578, "c": 10.071, "beta": 113.76}, "sites": [["Tl", "4e", 0, 0.3592, 0.25], ["Zn", "4e", 0, 0.683, 0.25], ["Sn", "4a", 0, 0, 0], ["Br", "4e", 0, 0.1055, 0.25], ["Br", "8f", 0.131, 0.2125, 0.6326], ["Br", "8f", 0.1734, 0.4254, 0.95]], "relaxed_in": "r²SCAN+rVV10", "starting_structure": "a calculated one from the Alexandria database"}, "values": {"filled_shells": {"Tl 6s": {"electrons_per_atom": 2.0, "centre_eV": -4.12, "lower_mark_eV": -5.3, "upper_mark_eV": -1.2}, "Tl 6p": {"electrons_per_atom": 0.8, "centre_eV": null, "lower_mark_eV": null, "upper_mark_eV": -1.9}, "Zn 3d": {"electrons_per_atom": 10.0, "centre_eV": -6.58, "lower_mark_eV": -6.8, "upper_mark_eV": -5.9}, "Sn 5s": {"electrons_per_atom": 2.0, "centre_eV": -5.05, "lower_mark_eV": -7.6, "upper_mark_eV": -0.3}, "Sn 5p": {"electrons_per_atom": 1.4, "centre_eV": null, "lower_mark_eV": null, "upper_mark_eV": -2.3}, "Br 4p": {"electrons_per_atom": 5.5, "centre_eV": -2.47, "lower_mark_eV": -4.6, "upper_mark_eV": -1.3}}, "shares_within_0.3_eV_of_the_valence_band_top_percent": {"Br 4p": 67, "Sn 5s": 29, "Sn 5p": 1, "Tl 6p": 1, "the rest": 2}, "shares_within_0.3_eV_of_the_conduction_band_bottom_percent": {"Sn 5p": 48, "Tl 6p": 14, "Br 4p": 13, "the rest": 25}, "shares_of_the_highest_filled_state_percent": {"Br 4p": 66, "Sn 5s": 31, "Tl 6p": 2, "the rest": 1}, "shares_of_the_lowest_empty_state_percent": {"Sn 5p": 54, "Br 4p": 14, "the rest": 31}}, "ground_state": {"method": "r²SCAN+rVV10", "program": "our DFT code", "energy_above_hull_meV_per_atom": 56, "magnetic_order": "none"}, "notes_on_the_results": {"notes": ["Part of Tl 6p lies far down, among the s bands, which pull its lower mark down to −14.9 eV, and can pull its centre too, which comes out at −4.98 eV, so neither is given as a value.", "Part of Sn 5p lies far down, among the s bands, which pull its lower mark down to −14.7 eV, and can pull its centre too, which comes out at −4.54 eV, so neither is given as a value."]}, "run_times": {"this_property": ["Our DFT code, r²SCAN+rVV10 single point with density of states (16 atoms, 48 k-points, 384-point k-mesh for the density of states): 63 s on 16 vCPUs (Intel Xeon)."]}}